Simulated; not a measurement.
{"formula": "Sm2O2(CN2)", "space_group": "P-3m1", "property": "orbital make-up of the electronic states", "method": {"name": "r²SCAN, with Löwdin's projections of the states", "program": "our DFT code", "known_error": "In our tests on 61 crystals, our DFT code and VASP agreed within 0.05 eV on a centre and 1 point on a share nine times in ten, but another choice of orbitals often changes a share by 10 to 60% of itself, and typically moves a centre by 0.1 eV, or by 0.3 for an early metal's d and 0.7 for a metal's p."}, "notes": ["Our DFT code projects the states on free atoms' orbitals, made orthogonal by Löwdin's method, and our own script averages over energy, so counts and shares are approximate.", "A shell's centre is the mean energy of the middle 80% of its filled states, over all its element's atoms, and its marks are the means around their 10% and 90% points. Its count includes its share of the bonds, so a formally empty shell has one too.", "What a shell has below the lowest energy that is counted, as in the 2s bands of N, O and F, is left out, so its count can be short.", "Energies are from the valence-band top, and states are counted down to −12 eV. A shell may have gaps between its marks, so its centre is a mean and needn't be a level. Weight in a distant band can pull a mark far out, and the centre too.", "The shares of the highest filled and the lowest empty state are means over any states that are degenerate with them. Those within 0.3 eV can differ, since a flatter band nearby can outweigh that state.", "The rest of the states lies in shells that aren't named, such as most elements' outer s, or in no orbital, as between the atoms. At the lowest empty state it is so large that the named shells are a poor description. Most metals' empty p shells aren't projected on, so their neighbours' counts and shares take in part of that weight.", "The d shell of Sm is wide enough to take in part of the neighbours' states, so its weight in the filled states can be too high.", "The remaining notes are on the crystal's structure and ground state.", "Sm is calculated as trivalent, with its 4f electrons held in the core, so their moment and levels are left out. Its PAW file is pslibrary's, regenerated with an added f projector that was set by agreement with VASP.", "The gap in r²SCAN is usually too narrow, but the 4f levels that are left out, above all Pr's and Tb's, can really lie inside a wide gap, and make the real one narrower still."], "structure": {"cell": {"a": 3.828, "c": 8.269}, "sites": [["Sm", "2d", "1/3", "2/3", 0.3207], ["C", "1a", 0, 0, 0], ["O", "2d", "1/3", "2/3", 0.6031], ["N", "2c", 0, 0, 0.1485]], "relaxed_in": "r²SCAN", "starting_structure": "a calculated one from the Materials Project"}, "values": {"filled_shells": {"Sm 5d": {"electrons_per_atom": 1.3, "centre_eV": -2.7, "lower_mark_eV": -5.0, "upper_mark_eV": -1.0}, "C 2p": {"electrons_per_atom": 1.9, "centre_eV": -4.48, "lower_mark_eV": -4.9, "upper_mark_eV": -3.8}, "O 2p": {"electrons_per_atom": 4.8, "centre_eV": -1.97, "lower_mark_eV": -2.9, "upper_mark_eV": -0.8}, "N 2p": {"electrons_per_atom": 3.9, "centre_eV": -2.82, "lower_mark_eV": -5.4, "upper_mark_eV": -0.3}}, "shares_within_0.3_eV_of_the_valence_band_top_percent": {"N 2p": 73, "O 2p": 21, "Sm 5d": 3, "the rest": 3}, "shares_within_0.3_eV_of_the_conduction_band_bottom_percent": {"Sm 5d": 66, "O 2p": 9, "N 2p": 1, "the rest": 24}, "shares_of_the_highest_filled_state_percent": {"N 2p": 84, "O 2p": 13, "Sm 5d": 1, "the rest": 2}, "shares_of_the_lowest_empty_state_percent": {"Sm 5d": 24, "O 2p": 5, "the rest": 71}}, "ground_state": {"method": "r²SCAN", "program": "our DFT code", "energy_above_hull_meV_per_atom": 0, "magnetic_order_without_4f_moments": "none"}, "run_times": {"this_property": ["Our DFT code, r²SCAN single point with density of states (7 atoms, 192 k-points, 2,023-point k-mesh for the density of states): 6 s on 16 vCPUs (AMD EPYC)."]}}